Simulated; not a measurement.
{"what": "The least recoil energy that knocks HfF off a surface, as in sputtering and in the ion step of plasma atomic layer etching", "surface": "a rearranged form of bare monoclinic HfO₂(001), then modified (O replaced by 2 F: 12 in the cell, or 11.4 per nm²)", "kick": "It's given to the group HfF, led by its Hf, with ligands that it shared with its neighbours, along the outward normal. All its atoms get the same velocity, whereas a real collision usually hits one. Of a recoil of the Hf alone, only 90% would be the motion of the group as a whole, so its threshold could be quite different.", "series": "Other records change the material, its ending, the modifier, its coverage, the kicked atoms or the angle.", "method": "Born–Oppenheimer molecular dynamics in plane-wave PAW DFT, with r²SCAN in VASP, a cutoff of 400 eV and no dipole correction. It has Γ alone, Gaussian smearing of 0.08 eV, whose free energy it follows, and the PAW files F, Hf_pv and O.", "search": "The kicked atoms are given one common velocity, and the rest start still, at 0 K. Velocity Verlet moves them on VASP's forces, with no thermostat and a time step that keeps each move under about 0.1 Å. As bonds stretch, the electrons are solved again from spin-polarised starts, and a lower state is taken. A trial near the threshold then goes back to about where that state became the lower. The energy that it still gains is added to the outward motion of the kicked atoms and their ligands. A trial ends once the leading atom has turned back, or has come clear, with whatever it carries, by 2.5 Å more than the covalent radii's sum and at least 4 Å, or by 0.8 Å less once it's over the whole slab and pulled by under 0.2 eV/Å. One that does neither in 1.6 ps or 700 steps, or that nears the slab's next image, counts as not leaving. One that is clear counts as leaving if it has energy to spare. That is its kinetic energy along the normal, less the binding that remains and the numerical drift of the total energy, of which a hot molecule, or one with atoms that weren't kicked, is charged only its rise's share. The binding comes from the slab and the fragment calculated apart, each neutral and as it stands. Kicks are tried until one that takes it off and one that doesn't lie within 6%. That assumes that a stronger kick never does less, which can fail where the atom runs into others or can take them with it. Where that seemed likely, a weaker kick was tried too.", "limits": "This is one site and one direction, and counts only the first flight. What leaves is taken to be neutral, and the electrons stay in their lowest state that was found. Their total spin is free to change, which a real flight may be too quick for, and would then cost more. There are no vibrations, which would spread the threshold, and no spin–orbit coupling, which would lower it for a heavy open-shell atom. It isn't the ion energy at which sputtering begins, since an ion passes on only part of its energy, and that has to be turned outwards.", "check_against_measurements": "Three thresholds in r²SCAN were checked against electron-beam damage. A threshold's largest part is the energy to free an atom, which was checked by 24 elements' cohesive energies, without zero-point or spin–orbit terms. In r²SCAN those are a mean of 0.36 eV (6%) off, and the differences between elements 0.51 eV (25%), of which 94% have the right sign. The three thresholds meet the marks that were set beforehand, and those differences miss theirs, of 20%. Neither check has a surface of this sort, so it's unchecked.", "slab": "Hf₃₂F₂₄O₅₂, over 106 Å². The slab was cut from the bulk crystal, with 4 trilayers, of which the lowest is held. Its back is bare and relaxed. All that, and any count in its name, describes the surface as it was first made. A further search with nothing added, on learned potentials and then in DFT, found a rearranged form, which is the start here. Its energy against the first, in eV a cell, is -0.35 in r²SCAN+rVV10, -0.07 in RPBE and -0.15 in rev-vdW-DF2. Back bonds broken: 2 Hf–O. New ones: 2 Hf–O. A real surface needn't have this form. The modified layer is the lowest, in r²SCAN+rVV10 in our DFT code, of those that learned potentials proposed after 20,432 trial structures. A plasma leaves a layer that is less ordered, and often thicker. Its lattice is r²SCAN+rVV10's, from our DFT code. Its free atoms were relaxed in r²SCAN in VASP, to a largest force of 0.04 eV/Å.", "threshold_in_r²SCAN": {"eV": 19.8, "between_eV": [19.57, 20.23], "found": "where the spare energy vanishes, by interpolation", "the_Hf_leaves_just_above_it_as": "HfF₄"}, "the_kicked_atoms": {"about": "In r²SCAN, before the kick. Bonds are judged by distance, up to 1.25 times the covalent radii's sum, but none is counted between a compound's cations, and only one for an H on a non-metal. Bader's charges scatter by about 0.1 e between like atoms.", "kicked_mass_Da": 197.5, "depth_of_the_Hf_under_the_highest_atom_Å": 1.22, "bonds_to_the_rest_Å": {"Hf–O": [2.01, 2.05], "Hf–F": [2.06, 2.1, 2.11, 2.15], "F–Hf": [2.21]}, "bonds_within_the_group_Å": {"Hf–F": [2.02]}, "in_the_way": "Going straight, a kicked Hf would pass 1.72 Å from F 41. They're 2.10 Å apart at rest, and their covalent radii sum to 2.32. That atom is carried off too.", "Bader_charges_e": {"the_kicked_Hf": 2.73, "the_whole_group": 2.01, "mean_of_the_atoms_that_hold_it": {"F": -0.75, "Hf": 2.72, "O": -1.25}}, "the_slab's_gap_on_these_k_points_eV": 4.33}, "frozen_removal_energy": {"about": "The energy to take the kicked atoms far away with every atom frozen, theirs and the slab's, as single points on the r²SCAN structure. The slab and the free atoms are each neutral, and each the lowest that a few starting spins led to. The other methods start from r²SCAN's electronic states, and only rVV10 has long-range dispersion. Nothing relaxes, so it's more than a desorption energy.", "eV": {"r²SCAN": 22.33, "r²SCAN+rVV10": 22.74, "PBEsol": 21.77, "RPBE": 19.24, "HSE06": 22.44}, "the_methods": "agree that it costs energy", "spread_eV": 3.5, "spread_%_of_r²SCAN's": 15.7, "moments_in_r²SCAN_μB": {"free HfF": 1, "the slab that is left": 2.98}}, "trials_in_r²SCAN": [{"kick_eV": 18.94, "outcome": "the Hf turned back", "after_fs": 700, "steps_calculated": 257, "highest_rise_of_the_group's_centre_Å": 6.27, "drift_of_the_total_energy_%_of_the_kick": 8.2}, {"kick_eV": 19.57, "outcome": "HfF₄ comes clear, but would fall back", "after_fs": 597, "steps_calculated": 225, "highest_rise_of_the_group's_centre_Å": 7.24, "binding_that_remains_eV": 0.08, "spare_eV": -0.43, "drift_of_the_total_energy_%_of_the_kick": 7.2}, {"kick_eV": 20.23, "outcome": "HfF₄ leaves", "after_fs": 395, "steps_calculated": 156, "highest_rise_of_the_group's_centre_Å": 7.04, "binding_that_remains_eV": 0.1, "spare_eV": 1.11, "drift_of_the_total_energy_%_of_the_kick": 4.5}, {"kick_eV": 21.6, "outcome": "HfF₄ leaves", "after_fs": 276, "steps_calculated": 119, "highest_rise_of_the_group's_centre_Å": 6.01, "binding_that_remains_eV": 0.01, "spare_eV": 2.69, "drift_of_the_total_energy_%_of_the_kick": 3.4}, {"kick_eV": 24.45, "outcome": "HfF₄ leaves", "after_fs": 242, "steps_calculated": 114, "highest_rise_of_the_group's_centre_Å": 6.38, "kinetic_energy_along_the_normal_eV": 5.1, "binding_that_remains_eV": 0.0, "spare_eV": 4.66, "drift_of_the_total_energy_%_of_the_kick": 3.0}, {"kick_eV": 31.57, "outcome": "HfF₄ leaves", "after_fs": 126, "steps_calculated": 74, "highest_rise_of_the_group's_centre_Å": 4.86, "kinetic_energy_along_the_normal_eV": 14.51, "binding_that_remains_eV": 0.41, "spare_eV": 13.75, "drift_of_the_total_energy_%_of_the_kick": 1.5}], "the_slowest_flight_that_left": {"about": "In r²SCAN, after the kick of 20.23 eV. The rise, the kinetic energy and the pull are along the normal, for the centre of mass of the kicked atoms with any ligands that hung on them, less any that have broken away. Their moment is that within the PAW spheres, which hold only part of it.", "columns": ["fs", "rise_Å", "kinetic_energy_eV", "the_cell's_potential_energy_eV", "pull_back_eV_per_Å", "moment_μB"], "rows": [[13.36, 0.58, 17.47, 2.38, 7.45, 0.0], [24.59, 1.02, 14.3, 4.12, 6.71, 0.0], [39.11, 1.53, 10.9, 6.32, 6.76, 0.0], [55.69, 2.02, 7.51, 8.19, 6.6, 0.0], [76.81, 2.53, 4.7, 8.82, 4.29, 0.0], [101.27, 3.01, 3.44, 11.03, 1.32, 0.0], [131.63, 3.55, 3.23, 11.41, 0.04, 0.0], [159.53, 4.03, 2.56, 12.18, 2.83, 0.0], [192.32, 4.51, 2.17, 11.55, 0.9, 0.0], [231.48, 5.01, 1.48, 14.53, -1.87, 0.0], [271.25, 5.51, 1.36, 13.08, 0.47, 0.0], [310.25, 6.0, 1.79, 14.76, 1.05, 0.0], [349.18, 6.51, 1.7, 14.59, 0.94, 0.0], [391.96, 7.01, 1.15, 13.57, 1.77, 0.0]], "hardest_pull_eV_per_Å": 7.45, "at_a_rise_of_Å": 0.58, "as_HfF₄_comes_clear": {"angle_from_the_normal_deg": 26, "kinetic_energy_of_its_sideways_motion_eV": 0.41, "kinetic_energy_of_its_rotation_and_vibration_eV": 2.25, "kinetic_energy_of_the_slab_eV": 3.33, "largest_move_of_an_atom_of_the_slab_Å": 4.17}}, "tests_of_the_method": {"The frozen removal energy in r²SCAN on a shifted 2×2 mesh": {"eV": 22.37, "difference_eV": 0.04, "difference_%": 0.2}}, "structure": {"about": "In Å, with atoms counted from 0.", "cell": [[10.179, 0.0, 0.0], [0.0, 10.368, 0.0], [0.0, 0.0, 24.6]], "symbols": ["O", "O", "O", "O", "O", "O", "O", "O", "Hf", "Hf", "Hf", "Hf", "Hf", "Hf", "Hf", "Hf", "O", "O", "O", "O", "O", "O", "O", "O", "O", "O", "Hf", "Hf", "O", "O", "O", "O", "Hf", "Hf", "O", "O", "Hf", "Hf", "O", "F", "F", "F", "O", "O", "Hf", "Hf", "O", "O", "O", "O", "Hf", "Hf", "O", "O", "Hf", "Hf", "O", "F", "F", "F", "F", "F", "F", "O", "O", "Hf", "Hf", "O", "O", "O", "O", "Hf", "Hf", "O", "O", "Hf", "Hf", "O", "F", "F", "F", "F", "O", "O", "Hf", "Hf", "O", "O", "O", "O", "Hf", "Hf", "O", "O", "Hf", "Hf", "O", "F", "F", "F", "F", "F", "F", "F", "F", "F", "F", "F"], "positions": [[4.043, 3.686, 2.0], [4.043, 8.87, 2.0], [9.132, 3.686, 2.0], [9.132, 8.87, 2.0], [1.29, 1.035, 2.263], [1.29, 6.219, 2.263], [6.38, 1.035, 2.263], [6.38, 6.219, 2.263], [2.806, 4.949, 2.895], [2.806, 10.134, 2.895], [7.896, 4.949, 2.895], [7.896, 10.134, 2.895], [0.106, 2.399, 3.099], [0.106, 7.583, 3.099], [5.196, 2.399, 3.099], [5.196, 7.583, 3.099], [1.55, 3.67, 3.667], [1.55, 8.854, 3.667], [6.64, 3.67, 3.667], [6.64, 8.854, 3.667], [3.633, 1.3, 3.998], [3.633, 6.484, 3.998], [8.723, 1.3, 3.998], [8.723, 6.484, 3.998], [3.936, 3.981, 4.56], [0.788, 1.744, 5.085], [2.464, 2.874, 5.48], [4.746, 0.222, 5.797], [1.399, 4.442, 6.122], [3.175, 1.312, 6.773], [3.637, 3.828, 7.132], [0.352, 0.796, 7.748], [2.079, 5.041, 8.116], [4.334, 2.322, 8.392], [2.847, 1.375, 9.362], [6.218, -0.32, 10.141], [1.803, 1.343, 11.144], [4.883, -1.231, 11.329], [0.254, 2.267, 10.256], [6.249, 3.202, 8.162], [3.65, 4.025, 9.576], [5.849, 0.191, 12.532], [3.936, 9.165, 4.56], [0.788, 6.928, 5.085], [2.464, 8.058, 5.48], [4.746, 5.407, 5.797], [1.399, 9.626, 6.122], [3.175, 6.496, 6.773], [3.637, 9.013, 7.132], [0.352, 5.981, 7.748], [2.079, 10.225, 8.116], [4.334, 7.506, 8.392], [2.847, 6.559, 9.362], [6.218, 4.865, 10.141], [1.803, 6.527, 11.144], [4.883, 3.953, 11.329], [0.254, 7.451, 10.256], [6.249, 8.387, 8.162], [3.65, 9.209, 9.576], [3.385, 5.28, 11.835], [3.255, 2.693, 11.809], [5.849, 5.376, 12.532], [5.986, 2.782, 12.551], [9.025, 3.981, 4.56], [5.877, 1.744, 5.085], [7.554, 2.874, 5.48], [9.835, 0.222, 5.797], [6.489, 4.442, 6.122], [8.265, 1.312, 6.773], [8.727, 3.828, 7.132], [5.442, 0.796, 7.748], [7.169, 5.041, 8.116], [9.423, 2.322, 8.392], [7.937, 1.375, 9.362], [11.307, -0.32, 10.141], [6.893, 1.343, 11.144], [9.972, -1.231, 11.329], [5.343, 2.267, 10.256], [11.339, 3.202, 8.162], [8.739, 4.025, 9.576], [8.474, 0.096, 11.835], [8.345, -2.491, 11.809], [9.025, 9.165, 4.56], [5.877, 6.928, 5.085], [7.554, 8.058, 5.48], [9.835, 5.407, 5.797], [6.489, 9.626, 6.122], [8.265, 6.496, 6.773], [8.727, 9.013, 7.132], [5.442, 5.981, 7.748], [7.169, 10.225, 8.116], [9.423, 7.506, 8.392], [7.937, 6.559, 9.362], [11.307, 4.865, 10.141], [6.893, 6.527, 11.144], [9.972, 3.953, 11.329], [5.343, 7.451, 10.256], [11.339, 8.386, 8.162], [11.075, 2.782, 12.551], [3.385, 0.096, 11.835], [8.345, 2.693, 11.809], [10.939, 5.376, 12.532], [8.474, 5.28, 11.835], [11.075, -2.402, 12.551], [10.939, 0.191, 12.532], [3.255, -2.491, 11.809], [8.739, -1.16, 9.576], [5.986, -2.402, 12.551]], "held_atoms": [0, 1, 2, 3, 4, 5, 6, 7, 8, 9, 10, 11, 12, 13, 14, 15, 16, 17, 18, 19, 20, 21, 22, 23], "kicked_atoms": [37, 107], "direction_of_the_kick": [0, 0, 1], "moves_of_over_0.2_Å_by_the_end_of_the_trial_at_20.23_eV": {"O 30": [-0.01, 0.21, 0.31], "O 31": [0.04, 0.22, -0.03], "Hf 33": [0.05, 0.25, 0.41], "Hf 36": [-0.19, 0.25, 0.02], "Hf 37": [0.25, -1.86, 6.99], "O 38": [-0.17, 0.28, 0.12], "F 39": [-0.23, 0.59, 0.34], "F 40": [-0.25, -0.07, 0.5], "F 41": [0.94, -4.1, 5.0], "O 47": [0.03, 0.22, 0.05], "O 48": [-0.03, 0.21, 0.07], "O 49": [-0.01, 0.25, -0.1], "Hf 51": [-0.11, 0.19, 0.04], "O 52": [0.17, -0.05, 0.14], "O 53": [-0.65, 0.59, 1.29], "Hf 55": [-0.18, -0.19, 0.66], "O 56": [0.19, 0.14, 0.14], "F 57": [-0.24, 0.14, 0.48], "F 58": [-0.23, -0.11, 0.12], "F 59": [-0.33, -0.21, 0.43], "F 60": [-0.08, -0.38, 0.44], "F 61": [-0.2, -1.27, 1.06], "F 62": [-0.28, -0.89, 0.3], "O 70": [-0.14, 0.2, 0.16], "Hf 71": [0.13, 0.23, -0.11], "O 74": [-0.14, 0.19, 0.14], "Hf 75": [0.02, -0.15, 0.15], "O 77": [0.18, 0.31, 0.26], "F 78": [-0.1, 0.18, 0.12], "F 79": [-0.27, 0.08, 0.08], "F 80": [-0.03, -0.05, 0.3], "F 81": [0.12, -0.17, 0.27], "O 86": [-0.22, -0.08, 0.18], "O 88": [-0.13, 0.11, 0.24], "O 89": [0.12, 0.28, -0.01], "Hf 90": [-0.2, 0.1, 0.21], "Hf 91": [0.05, 0.17, 0.12], "O 92": [0.22, -0.03, -0.06], "O 93": [-0.31, 0.28, 0.06], "Hf 94": [-0.02, -0.21, 1.66], "Hf 95": [-0.34, 0.25, 0.12], "O 96": [0.82, -0.61, 4.05], "F 97": [0.15, 0.12, 0.17], "F 98": [-0.18, 0.33, 0.01], "F 99": [1.48, -1.34, 6.41], "F 100": [-0.28, 0.23, 0.0], "F 101": [-0.11, 0.18, 0.07], "F 102": [-0.05, -0.28, 1.15], "F 103": [0.7, 0.2, -0.16], "F 104": [-0.11, 0.25, 0.05], "F 105": [0.64, -1.81, 5.69], "F 106": [-0.1, -0.06, 0.31], "F 107": [-0.55, -1.44, 7.51]}}, "run_times": ["r²SCAN relaxation in VASP (108 atoms): 1,301 s on 32 vCPUs (AMD EPYC).", "single point in VASP (r²SCAN), 9 runs (103 to 108 atoms): 94 to 3,133 s each on 32 vCPUs (AMD EPYC, Intel Xeon).", "single points of a free atom or molecule in VASP, in several spin states (r²SCAN), 6 runs (2 to 5 atoms): 96 to 395 s each on 16 vCPUs (AMD EPYC, Intel Xeon).", "a leg of a r²SCAN trajectory in VASP, 16 runs (108 atoms): 318 to 4,745 s each on 32 vCPUs (AMD EPYC, Intel Xeon).", "single points in VASP (r²SCAN, r²SCAN+rVV10, PBEsol, RPBE), 2 runs (106 to 108 atoms): 211 to 675 s each on 32 vCPUs (AMD EPYC, Intel Xeon).", "single points of a free atom or molecule in VASP, in several spin states (r²SCAN, r²SCAN+rVV10, PBEsol, RPBE) (2 atoms): 157 s on 16 vCPUs (AMD EPYC).", "r²SCAN single point in VASP, with Bader's charges by critic2 (108 atoms): 147 s on 32 vCPUs (Intel Xeon).", "single points in VASP (r²SCAN, HSE06), 2 runs (106 to 108 atoms): 953 to 3,254 s each on 32 vCPUs (AMD EPYC).", "single points of a free atom or molecule in VASP, in several spin states (r²SCAN, HSE06) (2 atoms): 284 s on 16 vCPUs (Intel Xeon)."]}